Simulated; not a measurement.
{"formula": "Fe3Ge", "space_group": "Pm-3m", "property": "phonon-limited electrical resistivity", "method": {"name": "Harmonic phonons and their coupling to each spin's electrons by linear response in PBEsol, without spin–orbit coupling, and then the Boltzmann equation with the spins held in the ground state's order, whose result our own script scales to the converged plasma energies", "program": "dft", "known_error": "It leaves out magnons and disorder of the spins, and in our tests it gave 0.24 to 0.79 times the measured resistivities of seven magnets that are ordered at 300 K, and Fe's current a polarisation of 21%, against 77% measured in a film (arXiv:2412.20531)."}, "notes": ["The mesh of phonons stands for a supercell 12 Å wide.", "The current is shared between the spins by Ziman's formula, as if only phonons scattered, and no collision flipped a spin.", "Magnons and disorder of the spins are left out. They add to the resistivity and mix the two spins' currents, the more so the nearer the ordering temperature is, which isn't calculated here.", "A magnet's phonons are interpolated plainly, with no correction from the mesh for the Fermi surface, which can put λ a fifth or more off.", "These numbers are for spins that are held in order, which can itself make directions differ. If the real crystal orders only below 300 K, or not at all, then at 300 K its current isn't polarised, and any disordered moments may scatter more than the phonons do.", "It's in PBEsol since the DFT code's linear response in r²SCAN doesn't take magnets.", "The remaining notes are on the crystal's structure and ground state.", "r²SCAN can give a metal moments that are too large, or that the real one lacks, and can choose the wrong order."], "caution": "Some of these results are doubtful; see the notes after them.", "structure": {"cell": {"a": 3.663}, "sites": [["Fe", "3c", 0, 0.5, 0.5], ["Ge", "1a", 0, 0, 0]], "relaxed_in": "r²SCAN", "starting_structure": "a calculated one from the Materials Project"}, "values": {"resistivity_300K_microohm_cm": 24, "current_weighted_mean_free_path_300K_nm": 13, "currents_spin_polarisation_towards_the_majority_percent": 37, "carriers_by_spin": {"majority": {"plasma_energy_eV": 1.8, "states_at_fermi_level_per_eV_per_atom": 0.1, "electron_phonon_coupling_lambda": 0.1, "transport_electron_phonon_coupling": 0.1}, "minority": {"plasma_energy_eV": 3.1, "states_at_fermi_level_per_eV_per_atom": 0.59, "electron_phonon_coupling_lambda": 0.67, "transport_electron_phonon_coupling": 0.65}}}, "measured": ["The measured Curie temperature is 740 K, by magnetisation and Mössbauer measurements (Drijver et al., Journal of Physics F: Metal Physics, 1976)."], "ground_state": {"method": "r²SCAN", "program": "dft", "energy_above_hull_meV_per_atom": 0, "magnetic_order": "ferromagnetic"}, "notes_on_the_results": {"notes": ["The values aren't for the structure given, but for the one to which it relaxes again in PBEsol, where its volume is 6.4% smaller. The moments within its atoms' spheres are 22% below the ground state's, and its net moment is 6.24 μB per formula unit, against the ground state's 7.79.", "Any mean free path isn't scaled to the converged plasma energies, and its convergence wasn't checked. With an eighth of the points on the mesh for the Fermi surface, the resistivity differs by 3%. For any spin that carries much of the current, the full mesh's density of states is within 3% of the converged one. The phonons' own mesh wasn't refined.", "The remaining notes are on the crystal's structure and ground state.", "Only estimates put some other structures of this formula higher, so one may still be lower. They rest on stored DFT results in the DFT code's r²SCAN and the DFT code's r²SCAN+rVV10, shifted by a fit to the scale of the DFT code's r²SCAN. Only the shift depends on structures that a learned potential relaxed."]}, "run_times": {"this_property": ["PBEsol single point (4 atoms, 256 k-points, spin-polarised): 4 s on 4 vCPUs (AMD EPYC).", "PBEsol relaxation, 2 runs (4 atoms, spin-polarised, 5 steps): 8 s (686 k-points) and 18 s (4,394 k-points) on 4 vCPUs (AMD EPYC).", "PBEsol DFPT electron–phonon coupling with its ground state and Boltzmann resistivity (4 atoms, 864 k-points, 32-point q-mesh, 16,384-point fine k- and q-mesh, spin-polarised): 8.0 min on 16 vCPUs (AMD EPYC).", "Together these used 2.2 vCPU-hours."]}}